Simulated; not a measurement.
{"fragment": "CH3", "formula": "CH3", "covered_by": "AlCl*, 4 in the cell, or 4.4 a nm²", "face": "CoAl(110)", "about": "Part of a network of reactions for the thermal atomic layer deposition of CoAl on itself. The slab was cut from the crystal at rev-vdW-DF2's lattice (a = 2.839 Å), and is 6.2 Å thick, with its lowest 50% of atoms held and Al and Co outermost. It's the face that NiAl and RhAl have lowest in rev-vdW-DF2, and its surface energy is 5% above that of CoAl's own lowest, (210), at the middle of the film's range of chemical potentials. In rev-vdW-DF2's tests of this slab with Cl, CO and an adatom, a finer k-mesh than the energies' moved an energy of adsorption by up to 0.02 eV (0.8%), a wider cell (where the site was the same) by 0.006 eV (0.3%), and more held layers by 0.04 eV (1.9%), where the percentages are of those energies' mean size. The clean slab has no moment in rev-vdW-DF2, but r²SCAN+rVV10 has a magnetic state that is 41 meV an atom lower, which isn't used.", "method": "Plane-wave PAW DFT in our DFT code. rev-vdW-DF2 made the structures and vibrations, from starts that learned potentials proposed, and r²SCAN+rVV10, optB88-vdW and RPBE are single points on those structures. optB88-vdW is close kin to rev-vdW-DF2, so their agreement shows little. RPBE has no dispersion, so it binds large fragments too weakly, to the slab and to each other. A star marks what is adsorbed. Energies are electronic, with no zero-point energy unless they say so. PET-MAD ran with D3 dispersion. The slab is Al32Co32, with its lowest 32 atoms held, in a cell of 0.91 nm² by 22.5 Å, with a dipole correction. Its k-mesh is 2×2 shifted for structures and 3×3 shifted for energies, which are extrapolated from a Gaussian smearing of 0.2 eV. Each energy had a search for lower electronic states. rev-vdW-DF2's also tested for a magnet, and the other methods have spin only where it found one. In a bond or a structure the slab's atoms are marked (s) and the layer's (l), and z is from the slab's highest atom under the layer alone. Atoms count as bonded within 1.22 times the sum of their covalent radii plus 0.1 Å, and hollows of different stacking aren't told apart. Wavenumbers are with the slab held still, so by the reduced mass the stretch of a bond to one of its atoms is too low, by up to about half where that atom is much the lighter. The layer is held still too, so the stretch of a heavy atom's bond to one of its light atoms can be several times too low. The layer's copies are spectators, and whatever the equation names is added to them. Every structure has that same count, which stay whole on the slab but are arranged anew, and its energy is taken against the layer alone, as its own search arranged it, which needn't be the lowest way. What is added can squeeze the spectators into the rest of a small cell, which can cost more than on a wide face at this coverage. Only a metal atom that is added, bare or in a complex, may bond to spectators, and not if one of its ligands is their like. Any other bond to one counts as another species, and so as another step. Whether such a layer would form, or last at a process's temperature, isn't tested here.", "the_layer_alone_in_rev-vdW-DF2": {"copies_by_their_bonds": {"Al to 2 Al and 2 Co": 4}}, "known_errors": ["Against 9 binding energies of H, O and small molecules on Ru, Rh and Ir, derived from measurements, the mean absolute error was 0.33 eV (29% of the mean size) in rev-vdW-DF2, 0.49 (43%) in r²SCAN+rVV10, 0.33 (29%) in optB88-vdW and 0.29 (25%) in RPBE. In rev-vdW-DF2, all of them were too strong. RPBE's error is mostly that of NH₃ and two alkanes, which it binds too weakly or not at all. In rev-vdW-DF2, 7 differences between them of over 0.2 eV (0.61 on average) were 25% off, and 100% had the right sign. So rev-vdW-DF2 missed our pass mark (0.2 eV and 25%, with differences under 50% off and 85% right in sign). Trends between faces are barely tested. No measured case had a halogen, a precursor or a large ligand, or was on Mo or a compound.", "That check is of clean faces. Among spectators only two values were checked, water's binding among O on Ru and CO's barrier to burning among O on Rh (with 0.44 of a layer, against the measured 0.5), and the mean absolute error was 0.18 eV (20% of the mean size) in rev-vdW-DF2, 0.33 (37%) in r²SCAN+rVV10, 0.18 (21%) in optB88-vdW and 0.27 (30%) in RPBE. These are too few for a pass.", "A lower arrangement may exist. A fragment that is no step's reactant has seldom had such a start.", "Of 161 random states and tops on covered faces, a search twice as long from another seed found one lower by over 0.1 eV for 29 (18%), by 1.12 eV at most, and only a higher one for 25. It found one for 1 of the 2 that had none.", "In 14 random cases with no spin in the narrower cells, VASP's r²SCAN+rVV10 gave the saddles' heights over their two ends within 0.008 eV of this program's on average (1.0% of their mean size), and 0.04 eV at worst."], "search": "The learned potential PET-MAD relaxed 72 starts, and then 32 changes to the lowest. Some were set aside, as it bonded to a spectator (14 starts). Another learned potential relaxed the lowest again. DFT relaxed 5 of the proposed structures.", "reaction": "CH3(g) → CH3*", "its_energy_eV": {"covered": {"rev-vdW-DF2": -2.31, "r²SCAN+rVV10": -2.3, "optB88-vdW": -2.2, "RPBE": -1.62, "range": "0.69 eV, 33% of their mean size (0.11 eV without RPBE)", "signs": "agree"}, "clean": {"rev-vdW-DF2": -2.3, "r²SCAN+rVV10": -2.32, "optB88-vdW": -2.18, "RPBE": -1.69}}, "rise_from_the_clean_face_eV": {"rev-vdW-DF2": -0.01, "r²SCAN+rVV10": 0.01, "optB88-vdW": -0.02, "RPBE": 0.07, "range": "0.09 eV, of values near zero (0.03 eV without RPBE)", "signs": "too near zero to tell"}, "in_rev-vdW-DF2": {"bonded": "C to 1 Al and 2 Co", "bonded_on_the_clean_face": "C to 1 Al and 2 Co", "bonds_to_the_slab_Å": {"C1–Al(s)": [2.18], "C1–Co(s)": [2.18, 2.18]}, "own_bonds_Å": {"C1–H2": 1.11, "C1–H3": 1.12, "C1–H4": 1.12}, "bader_charge_e": -0.55, "bader_charges_e": {"C1": -0.68, "H2": 0.03, "H3": 0.04, "H4": 0.04}, "work_function_eV": {"the_layer_alone": 5.86, "with_it": 5.65}, "wavenumbers_cm-1": "212 258 279 345 520 589 1173 1305 1333 2734 2765 2865", "to_the_nearest_spectators_Å": ["H2–Al(l) 3.59", "H2–Al(l) 3.59", "C1–Al(l) 4.47"], "structure_Å": "C1 0.00 0.00 1.47; H2 0.76 -0.54 2.08; H3 -0.99 -0.39 1.82; H4 0.04 1.06 1.83; Al(s) 1.26 -0.89 -0.06; Co(s) 0.29 1.40 -0.18; Co(s) -1.22 -0.74 -0.18; Al(l) 1.27 -4.07 1.72; Al(l) 4.26 0.16 1.72; Al(l) -3.64 2.57 1.78"}, "run_times": ["a search for a fragment's layers with the learned potential PET-MAD (84 atoms): 1,362 s on 16 vCPUs (AMD EPYC).", "anneals by molecular dynamics, and relaxations with a learned potential, and not DFT (72 atoms): 92 s on one shared H100.", "relaxations with a learned potential, and not DFT, 2 runs (72 to 76 atoms): 1 s each on one shared H100.", "rev-vdW-DF2 relaxation of a slab in our DFT code, 9 runs (72 to 76 atoms): 36 to 292 s each on 16 vCPUs (AMD EPYC, Intel Xeon).", "rev-vdW-DF2 single point on a slab in our DFT code, with a search for lower electronic states, 3 runs (72 to 76 atoms): 34 to 745 s each on 16 vCPUs (AMD EPYC, Intel Xeon).", "a search for a fragment's poses with the learned potential PET-MAD (68 atoms): 111 s on 16 vCPUs (AMD EPYC).", "a search for a fragment's poses among spectators with the learned potential PET-MAD (76 atoms): 248 s on 16 vCPUs (Intel Xeon).", "r²SCAN+rVV10 single point on a slab in our DFT code, with a search for lower electronic states, 2 runs (72 to 76 atoms): 90 to 112 s each on 16 vCPUs (AMD EPYC, Intel Xeon).", "optB88-vdW single point on a slab in our DFT code, with a search for lower electronic states, 2 runs (72 to 76 atoms): 31 to 48 s each on 16 vCPUs (AMD EPYC).", "RPBE single point on a slab in our DFT code, with a search for lower electronic states, 2 runs (72 to 76 atoms): 19 to 37 s each on 16 vCPUs (AMD EPYC).", "rev-vdW-DF2 force constants of an adsorbate by finite differences in our DFT code (76 atoms): 366 s on 16 vCPUs (Intel Xeon)."]}